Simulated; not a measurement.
{"step": "tmm* → CH2C(CH)CH2* + H*", "abbreviations": {"tmm": "trimethylenemethane, C4H6"}, "face": "β-Mo₂N(001)", "about": "Part of a network of reactions for the thermal atomic layer deposition of Mo2N on itself. The slab was cut from the crystal at rev-vdW-DF2's lattice (a = 4.244, c = 7.987 Å), and is 10.3 Å thick, with its lowest 67% of atoms held and Mo and N outermost. In rev-vdW-DF2 it had the lowest surface energy of 12 endings with the film's own formula, of 8 low-index faces that aren't polar, each in its smallest cell. In rev-vdW-DF2's tests of this slab with Cl, CO and an adatom, a finer k-mesh than the energies' moved an energy of adsorption by up to 0.03 eV (1.3%), a wider cell (where the site was the same) by 0.01 eV (0.4%), and more held layers by 0.01 eV (0.6%), where the percentages are of those energies' mean size. In rev-vdW-DF2 3.5% of the bulk crystal's phonon modes are imaginary, down to 125i cm⁻¹, so it may distort, though this slab didn't. By that functional's static energies this ending would take up more N wherever the film is stable, so a lone fragment here binds to a face that would probably be partly covered. Vibrations are taken on a rigid slab, so by the reduced mass the stretch of a bond to one of its N, other than H's, can be a quarter or more too low. The film is taken to be this form of the crystal, though it may grow in another, or be amorphous.", "method": "Plane-wave PAW DFT in our DFT code. rev-vdW-DF2 made the structures and vibrations, from starts that learned potentials proposed, and r²SCAN+rVV10, optB88-vdW and RPBE are single points on those structures. optB88-vdW is close kin to rev-vdW-DF2, so their agreement shows little, and RPBE has no dispersion, so it binds large fragments too weakly. A star marks what is adsorbed. Each fragment is alone in its cell on a clean face, where a film that grows is crowded and rough. Energies are electronic, with no zero-point energy unless they say so. The slab is Mo72N36, with its lowest 72 atoms held, in a cell of 1.08 nm² by 25 Å, with a dipole correction. Its k-mesh is 2×2 shifted for structures and 3×3 shifted for energies, which are extrapolated from a Gaussian smearing of 0.2 eV. Each energy had a search for lower electronic states. rev-vdW-DF2's also tested for a magnet, and the other methods have spin only where it found one. Wavenumbers are with the slab held still, so by the reduced mass the stretch of a bond to one of its atoms is too low, by up to about half where that atom is much the lighter. Reactants and products are each at their lowest found, and apart, from runs that aren't among those timed here. Atoms count as bonded within 1.22 times the sum of their covalent radii plus 0.1 Å, and hollows of different stacking aren't told apart.", "search": "The learned potential PET-MAD began 18 scans and 40 guesses with the bonds half made, and refined the lowest, which it also tried at 24 other places. Another learned potential climbed from 32 copies of the lowest tops. DFT tried 2 of the lowest paths, and a lower one may exist. Moves between sites and conformers are taken to be faster than the step. One calculator jumped between all these structures, which is the likely cause of any warning on its trajectory's energy.", "known_errors": ["Against 15 barriers of small molecules on Ru, Rh, Ir and NiAl, derived from measurements (three are those of functionals that match molecular beams, one of them RPBE), the mean absolute error was 0.41 eV (46% of the mean size) in rev-vdW-DF2, 0.50 (55%) in r²SCAN+rVV10, 0.35 (39%) in optB88-vdW and 0.16 (18%) in RPBE. On average rev-vdW-DF2 put the 7 from the gas 0.56 eV (77%) too low, the 5 splittings on the surface 0.29 eV (31%) too low and the 3 recombinations 0.28 eV (22%) too high. In rev-vdW-DF2, 29 differences between them of over 0.2 eV (0.87 on average) were 58% off, and 86% had the right sign. So rev-vdW-DF2 missed our pass mark (0.2 eV and 25%, with differences under 50% off and 85% right in sign). RPBE met it. Trends between faces are barely tested. No measured case had a halogen, a precursor or a large ligand, or was on Mo or a silicide.", "A random 162 steps were searched again on PET-MAD alone, about three times as hard and from another seed. In rev-vdW-DF2 its top was over 0.1 eV lower (about 14% of a typical barrier) in 24, and that much higher in 11. Only 10 of the lower ones were converged saddles that lead to the products, and those were at most 0.5 eV lower.", "As a test of the program alone, VASP made r²SCAN+rVV10 single points on the same structures for 1099 steps of smaller fragments without spin. Its barriers differed from our DFT code's by a mean 0.004 eV (0.6% of their mean size), and by at most 0.03."], "outcome": "The top is a saddle that was converged on DFT's forces, with a negative curvature along its mode. DFT relaxations from its two sides gave the structures before and after it. Those could stop at 0.05 eV/Å, so either may be a shelf and no true minimum.", "top_above_the_reactants_eV": {"rev-vdW-DF2": 0.61, "r²SCAN+rVV10": 0.62, "optB88-vdW": 0.67, "RPBE": 0.67, "range": "0.06 eV, 9% of their mean size (0.06 eV without RPBE)"}, "reaction_energy_eV": {"rev-vdW-DF2": -0.02, "r²SCAN+rVV10": 0.01, "optB88-vdW": 0.08, "RPBE": 0.07, "range": "0.10 eV, of values near zero (0.10 eV without RPBE)", "signs": "too near zero to tell"}, "rates": {"about": "By transition-state theory, at kT/h over the highest in free energy of the top and the two sides, with no tunnelling, diffusion or count of equivalent paths. Where two fragments meet, a constant is per site, and is to be multiplied by both coverages. The adsorbate's atoms vibrate harmonically on a rigid slab, with imaginary modes and those under 50 cm⁻¹ raised to that, which understates the entropy of what is loosely bound.", "°C": [200, 300, 400], "forward": {"rev-vdW-DF2_zero_point_change_to_the_top_eV": -0.14, "rev-vdW-DF2_prefactor_over_the_top_at_300_°C_per_s": "4.6e+12", "log10_rate_constant_per_s": {"rev-vdW-DF2": [7.6, 8.5, 9.2], "r²SCAN+rVV10": [7.5, 8.4, 9.1], "optB88-vdW": [7.0, 8.0, 8.7], "RPBE": [7.0, 8.0, 8.7], "range": [0.6, 0.5, 0.5], "range_without_RPBE": [0.6, 0.5, 0.5]}}, "backward": {"rev-vdW-DF2_zero_point_change_to_the_top_eV": 0.04, "rev-vdW-DF2_prefactor_over_the_top_at_300_°C_per_s": "5.5e+12", "log10_rate_constant_per_s": {"rev-vdW-DF2": [5.6, 6.8, 7.7], "r²SCAN+rVV10": [5.8, 7.0, 7.9], "optB88-vdW": [6.0, 7.2, 8.0], "RPBE": [6.0, 7.2, 8.0], "range": [0.4, 0.4, 0.3], "range_without_RPBE": [0.4, 0.4, 0.3]}}}, "in_rev-vdW-DF2": {"apart": {"tmm*": "C to 1 Mo (×3); C to 2 Mo", "CH2C(CH)CH2*": "C to 3 Mo; H to 1 Mo; C to 2 Mo; C to 1 Mo (×2)", "H*": "H to 4 Mo"}, "along_the_path": {"before": {"eV_against_the_top_on_the_structures_mesh": -0.6, "parting_C5–H6_Å": 1.12, "bonded": "C to 1 Mo (×3); C to 2 Mo"}, "top": {"eV_against_the_top_on_the_structures_mesh": 0.0, "parting_C5–H6_Å": 1.66, "bonded": "C to 1 Mo (×2); C to 2 Mo; C to 3 Mo; H to 1 Mo (×2)"}, "after": {"eV_against_the_top_on_the_structures_mesh": -0.25, "parting_C5–H6_Å": 2.69, "bonded": "C to 1 Mo (×2); C to 2 Mo; C to 3 Mo; H to 1 Mo (×2)"}}, "at_the_top": {"bonds_to_the_slab_Å": {"C1–Mo(s)": [2.24], "C4–Mo(s)": [2.44, 2.65], "C5–Mo(s)": [2.17, 2.2, 2.66], "H6–Mo(s)": [1.8], "H7–Mo(s)": [2.06], "C8–Mo(s)": [2.21]}, "own_bonds_Å": {"C1–C4": 1.45, "C4–C5": 1.46, "C5–H7": 1.17, "C4–C8": 1.46}, "bader_charge_e": -1.18, "bader_charges_e": {"C1": -0.25, "C4": -0.09, "C5": -0.45, "C8": -0.24}, "work_function_eV": {"clean": 4.15, "with_it": 4.1}, "d_band_centre_of_the_bonded_atoms_when_clean_eV": -0.3, "largest_move_of_a_slab_atom_Å": 0.19, "wavenumbers_cm-1": "804i 183 204 245 336 346 396 484 549 579 662 680 697 836 858 887 934 983 1021 1140 1279 1298 1400 1406 1612 2305 2987 3000 3061 3083", "structure_Å": "C1 0.00 0.00 2.09; H2 0.06 0.95 2.62; H3 -0.81 -0.65 2.43; C4 1.25 -0.66 1.77; C5 1.18 -1.97 1.15; H6 2.48 -2.88 1.63; H7 0.37 -2.63 1.67; C8 2.57 -0.04 1.92; H9 3.34 -0.73 2.28; H10 2.56 0.91 2.47; Mo(s) -0.12 -0.04 -0.15; Mo(s) 2.78 0.04 -0.28; Mo(s) -0.18 -2.92 -0.30; Mo(s) 2.64 -2.88 -0.17"}}, "doubts": ["Some of these results are doubtful; see the notes after them."], "notes_on_the_results": {"doubts": ["tmm* had the program's warning on its electronic state: density in vacuum.", "CH2C(CH)CH2* had the program's warning on its electronic state: density in vacuum.", "The top had the program's warning on its electronic state: density in vacuum."]}, "run_times": ["a search for a fragment's poses with the learned potential PET-MAD (118 atoms): 778 s on 16 vCPUs (Intel Xeon).", "a search for a step's saddles with the learned potential PET-MAD (118 atoms): 764 s on 16 vCPUs (AMD EPYC).", "rev-vdW-DF2 search for a saddle and its ends in our DFT code, with the learned potential PET-MAD choosing the steps, 2 runs (118 atoms): 455 to 626 s each on 16 vCPUs (AMD EPYC).", "rev-vdW-DF2 relaxation of a slab in our DFT code (108 atoms): 56 s on 16 vCPUs (AMD EPYC).", "rev-vdW-DF2 single point on a slab in our DFT code, with a search for lower electronic states, 3 runs (108 to 118 atoms): 35 to 508 s each on 16 vCPUs (AMD EPYC, Intel Xeon).", "r²SCAN+rVV10 single point on a slab in our DFT code, with a search for lower electronic states, 2 runs (108 to 118 atoms): 319 to 332 s each on 16 vCPUs (AMD EPYC, Intel Xeon).", "optB88-vdW single point on a slab in our DFT code, with a search for lower electronic states, 2 runs (108 to 118 atoms): 95 to 247 s each on 16 vCPUs (Intel Xeon).", "RPBE single point on a slab in our DFT code, with a search for lower electronic states, 2 runs (108 to 118 atoms): 174 to 180 s each on 16 vCPUs (Intel Xeon).", "searches for saddles and their ends with a learned potential, and not DFT (118 atoms): 26 s on one shared H100.", "rev-vdW-DF2 force constants of an adsorbate by finite differences in our DFT code, 2 runs (118 atoms): 1,021 to 1,189 s each on 16 vCPUs (Intel Xeon)."]}